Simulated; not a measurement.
{"what": "The least recoil energy that knocks F off a surface, as in sputtering and in the ion step of plasma atomic layer etching", "surface": "Si(110), with one H on each top Si atom, then modified (added HF: 2 in the cell, or 1.6 per nm²)", "kick": "It's given to the F atom, along the outward normal.", "series": "Other records change the material, its ending, the modifier, its coverage, the kicked atoms or the angle.", "method": "Born–Oppenheimer molecular dynamics in plane-wave PAW DFT, with r²SCAN in VASP, a cutoff of 400 eV and no dipole correction. It has a shifted 2×2 mesh, Gaussian smearing of 0.08 eV, whose free energy it follows, and the PAW files F, H and Si.", "search": "The kicked atoms are given one common velocity, and the rest start still, at 0 K. Velocity Verlet moves them on VASP's forces, with no thermostat and a time step that keeps each move under about 0.1 Å. As bonds stretch, the electrons are solved again from spin-polarised starts, and a lower state is taken. A trial near the threshold then goes back to about where that state became the lower. The energy that it still gains is added to the outward motion of the kicked atoms and their ligands. A trial ends once the leading atom has turned back, or has come clear, with whatever it carries, by 2.5 Å more than the covalent radii's sum and at least 4 Å, or by 0.8 Å less once it's over the whole slab and pulled by under 0.2 eV/Å. One that does neither in 1.6 ps or 700 steps, or that nears the slab's next image, counts as not leaving. One that is clear counts as leaving if it has energy to spare. That is its kinetic energy along the normal, less the binding that remains and the numerical drift of the total energy, of which a hot molecule, or one with atoms that weren't kicked, is charged only its rise's share. The binding comes from the slab and the fragment calculated apart, each neutral and as it stands. Kicks are tried until one that takes it off and one that doesn't lie within 6%. That assumes that a stronger kick never does less, which can fail where the atom runs into others or can take them with it. Where that seemed likely, a weaker kick was tried too.", "limits": "This is one site and one direction, and counts only the first flight. What leaves is taken to be neutral, and the electrons stay in their lowest state that was found. Their total spin is free to change, which a real flight may be too quick for, and would then cost more. There are no vibrations, which would spread the threshold, and no spin–orbit coupling, which would lower it for a heavy open-shell atom. It isn't the ion energy at which sputtering begins, since an ion passes on only part of its energy, and that has to be turned outwards.", "check_against_measurements": "Three thresholds in r²SCAN were checked against electron-beam damage. A threshold's largest part is the energy to free an atom, which was checked by 24 elements' cohesive energies, without zero-point or spin–orbit terms. In r²SCAN those are a mean of 0.36 eV (6%) off, and the differences between elements 0.51 eV (25%), of which 94% have the right sign. The three thresholds meet the marks that were set beforehand, but those differences miss theirs, of 20%, so a comparison between elemental solids is rough. Its bonds to other elements weren't checked.", "slab": "F₂H₂₆Si₆₀, over 125 Å². The slab was cut from the bulk crystal, with 5 atomic layers and an H-capped back. The lowest layer and its H are held. The modified layer is the lowest, in r²SCAN+rVV10 in our DFT code, of those that learned potentials proposed after 5,118 trial structures. A plasma leaves a layer that is less ordered, and often thicker. Its lattice is r²SCAN+rVV10's, from our DFT code. Its free atoms were relaxed in r²SCAN in VASP, to a largest force of 0.04 eV/Å.", "threshold_in_r²SCAN": {"eV": 5.13, "between_eV": [5.12, 5.33], "found": "where the spare energy vanishes, by interpolation", "the_F_leaves_just_above_it_as": "F₂(SiH)"}, "the_kicked_atoms": {"about": "In r²SCAN, before the kick. Bonds are judged by distance, up to 1.25 times the covalent radii's sum, but none is counted between a compound's cations, and only one for an H on a non-metal. Bader's charges scatter by about 0.1 e between like atoms, and divide a bond between the host's own atoms unreliably.", "kicked_mass_Da": 19.0, "depth_of_the_F_under_the_highest_atom_Å": 0.0, "bonds_to_the_rest_Å": {"F–Si": [1.6]}, "Bader_charges_e": {"the_kicked_F": -0.84, "mean_of_the_atoms_that_hold_it": {"Si": 2.1}}, "the_slab's_gap_on_these_k_points_eV": 2.13}, "frozen_removal_energy": {"about": "The energy to take the kicked atoms far away with every atom frozen, theirs and the slab's, as single points on the r²SCAN structure. The slab and the free atoms are each neutral, and each the lowest that a few starting spins led to. The other methods start from r²SCAN's electronic states, and only rVV10 has long-range dispersion. Nothing relaxes, so it's more than a desorption energy.", "eV": {"r²SCAN": 6.57, "r²SCAN+rVV10": 6.6, "PBEsol": 6.9, "RPBE": 6.3, "HSE06": 6.44}, "the_methods": "agree that it costs energy", "spread_eV": 0.6, "spread_%_of_r²SCAN's": 9.2, "moments_in_r²SCAN_μB": {"free F": 1, "the slab that is left": 1.0}}, "trials_in_r²SCAN": [{"kick_eV": 4.024, "outcome": "the F turned back", "after_fs": 112, "steps_calculated": 75, "highest_rise_Å": 1.94, "drift_of_the_total_energy_%_of_the_kick": 3.8}, {"kick_eV": 4.725, "outcome": "the F turned back", "after_fs": 127, "steps_calculated": 85, "highest_rise_Å": 2.13, "gained_by_changes_of_spin_state_eV": 0.01, "drift_of_the_total_energy_%_of_the_kick": 3.8}, {"kick_eV": 5.12, "outcome": "F₂(SiH) comes clear, but would fall back", "after_fs": 243, "steps_calculated": 163, "highest_rise_Å": 2.72, "binding_that_remains_eV": 0.05, "spare_eV": -0.01, "gained_by_changes_of_spin_state_eV": 0.02, "drift_of_the_total_energy_%_of_the_kick": 4.8}, {"kick_eV": 5.33, "outcome": "F₂(SiH) leaves", "after_fs": 228, "steps_calculated": 155, "highest_rise_Å": 3.22, "binding_that_remains_eV": 0.02, "spare_eV": 0.26, "gained_by_changes_of_spin_state_eV": 0.02, "drift_of_the_total_energy_%_of_the_kick": 3.9}, {"kick_eV": 5.548, "outcome": "F₂(SiH) leaves", "after_fs": 187, "steps_calculated": 130, "highest_rise_Å": 3.16, "binding_that_remains_eV": 0.02, "spare_eV": 0.39, "gained_by_changes_of_spin_state_eV": 0.01, "drift_of_the_total_energy_%_of_the_kick": 3.8}, {"kick_eV": 6.873, "outcome": "F₂(SiH) leaves", "after_fs": 161, "steps_calculated": 114, "highest_rise_Å": 3.25, "kinetic_energy_along_the_normal_eV": 0.87, "binding_that_remains_eV": 0.02, "spare_eV": 0.78, "gained_by_changes_of_spin_state_eV": 0.02, "drift_of_the_total_energy_%_of_the_kick": 3.5}, {"kick_eV": 7.65, "outcome": "F₂(SiH) leaves", "after_fs": 113, "steps_calculated": 86, "highest_rise_Å": 2.95, "kinetic_energy_along_the_normal_eV": 0.89, "binding_that_remains_eV": 0.08, "spare_eV": 0.75, "gained_by_changes_of_spin_state_eV": 0.03, "drift_of_the_total_energy_%_of_the_kick": 2.1}, {"kick_eV": 9.0, "outcome": "F comes clear, but would fall back", "after_fs": 88, "steps_calculated": 70, "highest_rise_Å": 4.03, "kinetic_energy_along_the_normal_eV": 0.5, "binding_that_remains_eV": 0.69, "spare_eV": -0.26, "gained_by_changes_of_spin_state_eV": 0.04, "drift_of_the_total_energy_%_of_the_kick": 0.8}, {"kick_eV": 9.495, "outcome": "F leaves", "after_fs": 72, "steps_calculated": 58, "highest_rise_Å": 4.07, "kinetic_energy_along_the_normal_eV": 1.38, "binding_that_remains_eV": 0.62, "spare_eV": 0.69, "gained_by_changes_of_spin_state_eV": 0.02, "drift_of_the_total_energy_%_of_the_kick": 0.8}], "the_slowest_flight_that_left": {"about": "In r²SCAN, after the kick of 5.33 eV. The rise, the kinetic energy and the pull are along the normal, for the centre of mass of the kicked atoms with any ligands that hung on them, less any that have broken away. Their moment is that within the PAW spheres, which hold only part of it.", "columns": ["fs", "rise_Å", "kinetic_energy_eV", "the_cell's_potential_energy_eV", "pull_back_eV_per_Å", "moment_μB"], "rows": [[7.59, 0.53, 4.16, 1.07, 3.53, 0.0], [16.38, 1.03, 2.26, 2.29, 3.98, 0.0], [31.38, 1.52, 0.27, 2.69, 4.32, 0.0], [62.88, 2.0, 1.04, 3.57, 3.42, 0.03], [109.38, 2.53, 0.82, 3.99, 3.33, 0.06], [158.88, 3.01, 0.12, 3.95, 3.42, 0.06]], "hardest_pull_eV_per_Å": 4.34, "at_a_rise_of_Å": 1.54, "as_F₂(SiH)_comes_clear": {"angle_from_the_normal_deg": 32, "kinetic_energy_of_its_sideways_motion_eV": 0.13, "kinetic_energy_of_its_rotation_and_vibration_eV": 1.23, "kinetic_energy_of_the_slab_eV": 0.36, "largest_move_of_an_atom_of_the_slab_Å": 1.74}}, "least_energy_of_a_particle_that_could_give_the_kick": {"about": "By the kinematics of one elastic head-on collision, from the r²SCAN threshold. They hold only for one direct hit from behind the atom, as by an electron that has crossed a thin foil, and aren't thresholds for a plasma's ions.", "an_ion_eV": {"He": 8.92, "Ne": 5.13, "Ar": 5.87, "Kr": 8.51, "Xe": 11.6}, "an_electron_keV": 42.6}, "tests_of_the_method": {"The frozen removal energy in r²SCAN on a Γ-centred 3×3 mesh": {"eV": 6.57, "difference_eV": 0.0, "difference_%": 0.0}}, "structure": {"about": "In Å, with atoms counted from 0.", "cell": [[11.531, 0.0, 0.0], [0.0, 10.872, 0.0], [0.0, 0.0, 26.0]], "symbols": ["Si", "Si", "Si", "Si", "Si", "Si", "Si", "Si", "Si", "Si", "Si", "Si", "H", "H", "H", "H", "H", "H", "H", "H", "H", "H", "H", "H", "Si", "Si", "Si", "Si", "Si", "Si", "Si", "Si", "Si", "Si", "Si", "Si", "Si", "Si", "Si", "Si", "Si", "Si", "Si", "Si", "Si", "Si", "Si", "Si", "Si", "Si", "Si", "Si", "Si", "Si", "Si", "Si", "Si", "Si", "Si", "Si", "Si", "H", "H", "H", "H", "H", "H", "H", "Si", "Si", "Si", "Si", "Si", "Si", "Si", "Si", "Si", "Si", "Si", "H", "H", "F", "H", "H", "H", "H", "H", "F"], "positions": [[9.609, 4.077, 3.214], [9.609, 9.513, 3.214], [1.922, 4.077, 3.214], [1.922, 9.513, 3.214], [5.766, 4.077, 3.214], [5.766, 9.513, 3.214], [7.687, 0.0, 3.214], [7.687, 5.436, 3.214], [0.0, 0.0, 3.214], [0.0, 5.436, 3.214], [3.844, 0.0, 3.214], [3.844, 5.436, 3.214], [9.609, 3.203, 2.0], [9.609, 8.639, 2.0], [1.922, 3.203, 2.0], [1.922, 8.639, 2.0], [5.766, 3.203, 2.0], [5.766, 8.639, 2.0], [7.687, 0.874, 2.0], [7.687, 6.31, 2.0], [0.0, 0.874, 2.0], [0.0, 6.31, 2.0], [3.844, 0.874, 2.0], [3.844, 6.31, 2.0], [0.002, 6.791, 5.128], [0.001, 1.361, 5.124], [3.841, 6.79, 5.127], [3.84, 1.364, 5.123], [7.683, 6.793, 5.125], [7.691, 1.369, 5.119], [9.613, 2.721, 5.122], [9.608, 8.146, 5.121], [1.922, 2.723, 5.141], [1.922, 8.152, 5.128], [5.764, 2.721, 5.135], [5.762, 8.153, 5.122], [1.919, 9.512, 7.049], [1.92, 4.071, 7.082], [5.773, 9.541, 7.018], [5.763, 4.075, 7.067], [9.607, 9.5, 7.038], [9.608, 4.074, 7.043], [0.001, 5.432, 7.05], [-0.007, -0.009, 7.032], [3.843, 5.435, 7.053], [3.837, 0.01, 7.044], [7.684, 5.43, 7.042], [7.699, 0.007, 7.03], [3.842, 1.355, 8.978], [3.873, 6.87, 8.911], [7.675, 6.793, 8.952], [0.01, 6.786, 8.972], [1.919, 8.169, 8.981], [1.897, 2.683, 9.002], [5.792, 8.194, 8.924], [5.762, 2.714, 8.992], [9.612, 8.131, 8.954], [5.782, 9.508, 10.862], [9.608, 9.486, 10.861], [1.927, 9.54, 10.894], [3.869, 10.851, 10.874], [4.732, 4.376, 11.599], [2.951, 4.778, 11.139], [3.918, 11.738, 12.073], [-1.918, 8.619, 12.075], [1.919, 8.66, 12.099], [3.969, 6.063, 10.154], [5.768, 8.605, 12.05], [7.681, 1.344, 8.962], [-0.027, 1.338, 8.954], [9.592, 2.716, 8.962], [5.992, 3.847, 11.041], [9.565, 4.101, 10.856], [1.74, 3.949, 10.981], [1.638, 2.932, 13.102], [7.704, 10.84, 10.871], [7.669, 5.45, 10.869], [-0.021, 10.843, 10.858], [-0.057, 5.423, 10.881], [7.74, 0.812, 12.098], [1.972, 1.513, 13.305], [2.637, 3.789, 14.014], [-0.048, 6.281, 12.101], [6.493, 2.832, 12.008], [-1.99, 3.232, 12.065], [7.702, 6.315, 12.083], [-0.087, 11.731, 12.056], [0.179, 3.145, 13.724]], "held_atoms": [0, 1, 2, 3, 4, 5, 6, 7, 8, 9, 10, 11, 12, 13, 14, 15, 16, 17, 18, 19, 20, 21, 22, 23], "kicked_atoms": [81], "direction_of_the_kick": [0, 0, 1], "moves_of_over_0.2_Å_by_the_end_of_the_trial_at_5.33_eV": {"Si 53": [0.09, -0.04, -0.21], "H 61": [-0.1, 0.11, -0.14], "H 62": [-0.64, -1.37, 0.85], "Si 73": [-0.11, -0.15, -0.25], "Si 74": [-0.54, -0.28, 3.26], "H 80": [-0.25, 0.23, 4.01], "F 81": [-2.73, -0.73, 3.22], "H 82": [0.28, 0.0, -0.07], "H 83": [-0.14, 0.13, 0.11], "H 84": [0.13, 0.18, 0.1], "F 87": [0.41, -1.07, 1.34]}}, "run_times": ["r²SCAN relaxation in VASP (88 atoms): 375 s on 32 vCPUs (Intel Xeon).", "single point in VASP (r²SCAN), 12 runs (84 to 88 atoms): 98 to 391 s each on 32 vCPUs (AMD EPYC, Intel Xeon).", "single points of a free atom or molecule in VASP, in several spin states (r²SCAN), 7 runs (1 to 4 atoms): 45 to 112 s each on 16 vCPUs (AMD EPYC, Intel Xeon).", "a leg of a r²SCAN trajectory in VASP, 24 runs (88 atoms): 479 to 4,802 s each on 32 vCPUs (AMD EPYC, Intel Xeon).", "single points in VASP (r²SCAN, r²SCAN+rVV10, PBEsol, RPBE), 2 runs (87 to 88 atoms): 208 to 213 s each on 32 vCPUs (AMD EPYC).", "single points of a free atom or molecule in VASP, in several spin states (r²SCAN, r²SCAN+rVV10, PBEsol, RPBE) (1 atoms): 59 s on 16 vCPUs (AMD EPYC).", "r²SCAN single point in VASP, with Bader's charges by critic2 (88 atoms): 132 s on 32 vCPUs (AMD EPYC).", "single points in VASP (r²SCAN, HSE06), 2 runs (87 to 88 atoms): 731 to 1,137 s each on 32 vCPUs (AMD EPYC, Intel Xeon).", "single points of a free atom or molecule in VASP, in several spin states (r²SCAN, HSE06) (1 atoms): 47 s on 16 vCPUs (AMD EPYC)."]}